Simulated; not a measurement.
{"subject": "A step of wet etching: the Si–O bond of Si(OH)₃–OPO(OH)₂, attacked in water by HF with H₃PO₄, with 3 further water molecules", "context": "The cluster is a free molecule that stands for one site of phosphosilicate glass, with no lattice to hold it. The etchant is met in hot phosphoric acid with a fluoride. Clusters and etchants are crossed systematically, so this needn't be a workable etch, and one step's rate isn't a film's etch rate.", "cluster_smiles": "O=P(O)(O)[O:2][Si:1](O)(O)O", "etchant_smiles": "[FH:3].OP(O)(O)=O", "numbered_atoms": "1 is the centre, 2 leaves it, and 3 or an atom like it attacks. Protons on N, O, S and halogens are free to move, so the names are of the starting forms.", "total_charge": 0, "method": {"search": "A learned potential (OrbMol-v2), with a correction for the solvent that we fitted to DFT, searched at random for the complexes, intermediates and saddles, with protons passing directly or by way of the other molecules. It kept only paths on which the named etchant breaks the named bond, though a water may bind the centre too, and which leave the cluster's other bonds whole. So an attack by another of the molecules, on another bond or on a capping group may be faster. Most of that search ran on a quicker network that we taught to copy the potential, which then refined the lowest. All structures are closed shells, so no path by way of radicals, or of the solid's own electrons and holes, was searched.", "structures_and_vibrations": "B3LYP-D4 in PySCF, in a C-PCM continuum of water with SMD's radii (but at least 2 Å for metals), then converged the lowest candidates, followed each saddle downhill to both its ends by relaxations in short steps, and gave the vibrations, by differences of its forces. Its basis is def2-SVP on H to F, and def2-TZVP on heavier atoms without the main groups' f functions, with diffuse functions on N, chalcogens and halogens. Every structure, vibration and energy here is from DFT or beyond. ", "energies": "Final energies are single points by PySCF, in the def2-TZVPD basis with density fitting, in SMD's continuum of water at 25 °C, with SMD18's radii for Br and I and at least 2 Å for each metal. Elements past Kr have def2's scalar-relativistic core potentials, and there is no other relativity, no spin–orbit coupling and no counterpoise correction. The second continuum is C-PCM, with 1.2 times the van der Waals radii (1.32 Å for H, and at least 2.4 Å for metals) and no surface tensions. The values in a vacuum are on the same structures. There most ions with two or more negative charges don't bind their last electrons, which only the basis holds in. CCSD(T) is a composite estimate of its basis limit in a vacuum, with ωB97M-V's solvation energy added: Hartree–Fock in quadruple zeta, MP2's correlation extrapolated from triple and quadruple zeta (both by PySCF), and Psi4's DLPNO-CCSD(T) less its local MP2 in triple zeta, with its normal cut-offs, but for a tight one on pairs and looser ones on triples. The bases are jun-cc-pV(n+d)Z for H, B to F and Al to Cl, cc-pwCVnZ for the d block, and aug-cc-pwCVnZ less its highest diffuse shell for the heavier p block, with core potentials from Cu on. The d block's outer cores and the heavier p block's d shells are correlated, and other cores are frozen. On 14 small reactions of ours, the local approximation was 0.014 eV (0.6% of their mean size) from canonical CCSD(T) on average, and at most 0.04 eV (3%), and bound every complex a little too weakly.", "charges_and_bond_orders": "Charges, Wiberg's bond orders (both in intrinsic atomic orbitals) and frontier levels are ωB97M-V's in SMD. Atoms are numbered by their lines in that point's own structure, and angles are in degrees.", "free_energies": "A free energy adds to each method's energy the zero-point and thermal terms of a rigid rotor and harmonic oscillator, with Grimme's free-rotor entropy for soft modes, at 1 mol/L. Each state is the lowest arrangement that was found for it, with no symmetry number or entropy of conformers, so values are for one bond. Changes of conformer and of hydrogen bonds, the moves of protons away from an intermediate's centre or within the reactants' and products' complexes, and a metal's uptake of water are all taken to be fast.", "barriers_and_rates": "The barrier is the largest rise in free energy along the path, from the separate reactants, their complex, or any intermediate that is reached before that rise's top. B3LYP-D4, with estimated thermal terms, judges which minima off the path are so reached. But where such a minimum seemed deep enough to raise the barrier, and its way in lay within about 30 kJ/mol of that top, ωB97M-V at 25 °C settles it for all methods. Every method's barrier is along the path that is lowest by ωB97M-V, which needn't be its own lowest. Rates are Eyring's, with no tunnelling or recrossing. The continuum is that of pure water at 25 °C at every temperature, which is a rough stand-in for a hot or concentrated bath, and its own entropy is counted in the energy. Bringing molecules together costs a gas's entropy here, so a barrier from the separate reactants probably grows too fast with temperature, by roughly 15 kJ/mol in 100 K, and these rates give no reliable activation energy."}, "known_errors": "These calculations missed their check against measurements, in every method. On 31 measured rates of molecules in water, ωB97M-V's barriers are 13 kJ/mol (17%) off on average, which is over a hundredfold in rate. It orders 49 of 53 clearly different pairs of molecules' rates rightly, but its differences are about as far off as the measured ones are large. Against 19 etch rates of Si, Ge and their compounds, each taken as one site's barrier, it's 27 kJ/mol (30%) off, and orders only 16 of 21 clear pairs rightly, so it doesn't predict selectivities. Its 22 activation energies are 30 kJ/mol (51%) too low on average. No molecule tested an oxidation, fluoride's attack on Si, or any bond of Si or Ge but Si–O, and nothing tested HfO₂, ZrO₂, a low-k film or any III–V compound but AlN. For Si–O bonds, ωB97M-V's barriers are 13 kJ/mol (19%) too high on average for four methylsiloxanes with H₃O⁺ and OH⁻, but 30 (30%) too low against six etch rates of silica. In our own tests, three new searches in place of the one, with an earlier and less thorough way of following them up, moved 102 barriers by 4 kJ/mol (6%) on average, 13 of them by over 10, and by at most 26. Converging and vibrating the structures again in a triple-zeta basis on every atom moved 21 smaller cases' barriers by 1.2 kJ/mol (1.4%) on average, and by at most 4. The forces leave out the grid's response. Adding it, on a finer grid, moved 34 structures' free energies by 0.3 kJ/mol on average (0.4% of a typical barrier), and by at most 3.", "separate_reactants": {"about": "The zero of every level is the cluster alone at 1 mol/L, and the etchant together with its waters at 1 mol/L, each in the continuum. That leaves out the coming together of HF and H₃PO₄ from a dilute bath, whose free energy is +3 kJ/mol by ωB97M-V at 1 mol/L, from three waters round each.", "cluster": {"centre": "Si6", "centre's_charge": 1.98, "centre's_neighbours": [{"atoms": "Si6–O5", "group": "O(P), which leaves", "length_ang": 1.662, "bond_order": 0.63, "charge": -0.98, "hydrogen_bonds_accepted": 0}, {"atoms": "Si6–O7", "group": "OH", "length_ang": 1.619, "bond_order": 0.78, "charge": -0.9, "hydrogen_bonds_accepted": 0, "angle_from_the_leaving_atom": 111}, {"atoms": "Si6–O8", "group": "OH", "length_ang": 1.632, "bond_order": 0.75, "charge": -0.9, "hydrogen_bonds_accepted": 1, "angle_from_the_leaving_atom": 101}, {"atoms": "Si6–O9", "group": "OH", "length_ang": 1.617, "bond_order": 0.79, "charge": -0.9, "hydrogen_bonds_accepted": 0, "angle_from_the_leaving_atom": 110}], "highest_filled_eV": -11.441, "lowest_empty_eV": 0.511}, "etchant_with_its_waters": {"molecules": "H₃PO₄ + HF + 3 H₂O", "highest_filled_eV": -11.449}}, "mechanism": "associative: the centre takes a new group, and the bond breaks afterwards", "lowest_path_found": [{"point": "the reactants' complex", "molecules": "SiH₅PO₇ + H₃PO₄ + F⁻ + H₃O⁺ + 2 H₂O", "free_energy_at_25_C_kJ_per_mol": {"ωB97M-V": -5.4, "PBE0-D3(BJ)": -15.3, "r²SCAN-D4": -18.9, "LC-ωPBE-D3(BJ)": -9.4, "ωB97M-V in C-PCM": 5.9}, "energy_without_thermal_terms_by_ωB97M-V_kJ_per_mol": -81.3, "centre": "Si6", "centre's_charge": 1.95, "centre's_neighbours": [{"atoms": "Si6–O5", "group": "O(P), which leaves", "length_ang": 1.669, "bond_order": 0.62, "charge": -0.98, "hydrogen_bonds_accepted": 0}, {"atoms": "Si6–O7", "group": "OH", "length_ang": 1.624, "bond_order": 0.78, "charge": -0.93, "hydrogen_bonds_accepted": 0, "angle_from_the_leaving_atom": 107}, {"atoms": "Si6–O8", "group": "OH", "length_ang": 1.632, "bond_order": 0.76, "charge": -0.91, "hydrogen_bonds_accepted": 0, "angle_from_the_leaving_atom": 110}, {"atoms": "Si6–O9", "group": "OH", "length_ang": 1.611, "bond_order": 0.81, "charge": -0.93, "hydrogen_bonds_accepted": 0, "angle_from_the_leaving_atom": 109}]}, {"point": "saddle 1", "what": "Between the two ends of its descents, Si6–F10 forms, H20 moves from F10 to O17 and H31 moves from O17 to O1.", "unstable_mode_per_cm": "172i", "that_mode_mostly_changes": ["Si6–F10"], "free_energy_at_25_C_kJ_per_mol": {"ωB97M-V": 38.1, "PBE0-D3(BJ)": 26.9, "r²SCAN-D4": 19.0, "LC-ωPBE-D3(BJ)": 33.4, "ωB97M-V in C-PCM": 51.4}, "energy_without_thermal_terms_by_ωB97M-V_kJ_per_mol": -43.8, "centre": "Si6", "centre's_charge": 1.93, "centre's_neighbours": [{"atoms": "Si6–O5", "group": "O(P), which leaves", "length_ang": 1.647, "bond_order": 0.66, "charge": -0.98, "hydrogen_bonds_accepted": 0}, {"atoms": "Si6–O7", "group": "OH", "length_ang": 1.687, "bond_order": 0.64, "charge": -0.87, "hydrogen_bonds_accepted": 1, "angle_from_the_leaving_atom": 96}, {"atoms": "Si6–O8", "group": "OH", "length_ang": 1.658, "bond_order": 0.7, "charge": -0.85, "hydrogen_bonds_accepted": 1, "angle_from_the_leaving_atom": 118}, {"atoms": "Si6–O9", "group": "OH", "length_ang": 1.634, "bond_order": 0.78, "charge": -0.9, "hydrogen_bonds_accepted": 0, "angle_from_the_leaving_atom": 116}, {"atoms": "Si6–F10", "group": "F", "length_ang": 2.162, "bond_order": 0.23, "charge": -0.62, "hydrogen_bonds_accepted": 2, "angle_from_the_leaving_atom": 84}], "other_changing_bonds": [{"atoms": "O1–H31", "length_ang": 1.439, "bond_order": 0.23}, {"atoms": "F10–H20", "length_ang": 1.441, "bond_order": 0.2}, {"atoms": "O17–H20", "length_ang": 1.037, "bond_order": 0.63}, {"atoms": "O17–H31", "length_ang": 1.06, "bond_order": 0.59}]}, {"point": "intermediate 1", "what": "an adduct", "molecules": "SiH₅PO₇F⁻ + H₃PO₄ + H₃O⁺ + 2 H₂O", "free_energy_at_25_C_kJ_per_mol": {"ωB97M-V": -7.0, "PBE0-D3(BJ)": -14.7, "r²SCAN-D4": -19.7, "LC-ωPBE-D3(BJ)": -9.7, "ωB97M-V in C-PCM": -3.0}, "energy_without_thermal_terms_by_ωB97M-V_kJ_per_mol": -93.9, "centre": "Si6", "centre's_charge": 1.93, "centre's_neighbours": [{"atoms": "Si6–O5", "group": "O(P), which leaves", "length_ang": 1.78, "bond_order": 0.49, "charge": -0.98, "hydrogen_bonds_accepted": 0}, {"atoms": "Si6–O7", "group": "OH", "length_ang": 1.68, "bond_order": 0.66, "charge": -0.84, "hydrogen_bonds_accepted": 1, "angle_from_the_leaving_atom": 87}, {"atoms": "Si6–O8", "group": "OH", "length_ang": 1.694, "bond_order": 0.64, "charge": -0.85, "hydrogen_bonds_accepted": 2, "angle_from_the_leaving_atom": 89}, {"atoms": "Si6–O9", "group": "OH", "length_ang": 1.672, "bond_order": 0.7, "charge": -0.87, "hydrogen_bonds_accepted": 1, "angle_from_the_leaving_atom": 90}, {"atoms": "Si6–F10", "group": "F", "length_ang": 1.712, "bond_order": 0.51, "charge": -0.65, "hydrogen_bonds_accepted": 0, "angle_from_the_leaving_atom": 178}]}, {"point": "saddle 2", "what": "Between the two ends of its descents, Si6–O5 breaks.", "unstable_mode_per_cm": "139i", "that_mode_mostly_changes": ["O5–Si6"], "free_energy_at_25_C_kJ_per_mol": {"ωB97M-V": -2.5, "PBE0-D3(BJ)": -5.4, "r²SCAN-D4": -8.4, "LC-ωPBE-D3(BJ)": -1.7, "ωB97M-V in C-PCM": 2.7}, "energy_without_thermal_terms_by_ωB97M-V_kJ_per_mol": -71.4, "centre": "Si6", "centre's_charge": 1.95, "centre's_neighbours": [{"atoms": "Si6–O5", "group": "O(P), which leaves", "length_ang": 2.195, "bond_order": 0.25, "charge": -1.01, "hydrogen_bonds_accepted": 0}, {"atoms": "Si6–O7", "group": "OH", "length_ang": 1.664, "bond_order": 0.69, "charge": -0.87, "hydrogen_bonds_accepted": 1, "angle_from_the_leaving_atom": 83}, {"atoms": "Si6–O8", "group": "OH", "length_ang": 1.655, "bond_order": 0.7, "charge": -0.87, "hydrogen_bonds_accepted": 1, "angle_from_the_leaving_atom": 87}, {"atoms": "Si6–O9", "group": "OH", "length_ang": 1.634, "bond_order": 0.77, "charge": -0.9, "hydrogen_bonds_accepted": 0, "angle_from_the_leaving_atom": 83}, {"atoms": "Si6–F10", "group": "F", "length_ang": 1.638, "bond_order": 0.56, "charge": -0.62, "hydrogen_bonds_accepted": 0, "angle_from_the_leaving_atom": 177}]}, {"point": "the products' complex", "molecules": "2 H₃PO₄ + SiH₃O₃F + 3 H₂O", "free_energy_at_25_C_kJ_per_mol": {"ωB97M-V": -25.2, "PBE0-D3(BJ)": -37.0, "r²SCAN-D4": -41.7, "LC-ωPBE-D3(BJ)": -23.0, "ωB97M-V in C-PCM": -23.3}, "energy_without_thermal_terms_by_ωB97M-V_kJ_per_mol": -101.5, "centre": "Si6", "centre's_charge": 2.0, "centre's_neighbours": [{"atoms": "Si6–O5", "group": "O(P), which leaves", "length_ang": 3.723, "bond_order": 0, "charge": -1.01, "hydrogen_bonds_accepted": 2}, {"atoms": "Si6–O7", "group": "OH", "length_ang": 1.634, "bond_order": 0.73, "charge": -0.89, "hydrogen_bonds_accepted": 1}, {"atoms": "Si6–O8", "group": "OH", "length_ang": 1.618, "bond_order": 0.79, "charge": -0.93, "hydrogen_bonds_accepted": 0}, {"atoms": "Si6–O9", "group": "OH", "length_ang": 1.622, "bond_order": 0.77, "charge": -0.92, "hydrogen_bonds_accepted": 1}, {"atoms": "Si6–F10", "group": "F", "length_ang": 1.606, "bond_order": 0.63, "charge": -0.58, "hydrogen_bonds_accepted": 0}]}], "barrier": {"at_25_C_kJ_per_mol": {"ωB97M-V": 43.5, "PBE0-D3(BJ)": 42.2, "r²SCAN-D4": 38.0, "LC-ωPBE-D3(BJ)": 42.9, "ωB97M-V in C-PCM": 51.4}, "range_over_the_methods_kJ_per_mol": 13.4, "that_range_as_percent_of_ωB97M-V's_barrier": 31, "by_ωB97M-V_it_runs": "from the reactants' complex to saddle 1", "its_parts_by_ωB97M-V_kJ_per_mol": {"energy_in_a_vacuum": 35.4, "the_continuum": 2.1, "zero_point_energy": 1.7, "thermal_enthalpy": -4.4, "minus_T_times_entropy": 8.6}, "the_same_rise_by_the_structures'_B3LYP-D4_kJ_per_mol": 43.4}, "rates": [{"celsius": 25, "barrier_by_ωB97M-V_kJ_per_mol": 43.5, "log10_of_the_rate_per_second_with_1_mol_per_L_of_etchant_with_its_parts_together": {"ωB97M-V": 5.2, "PBE0-D3(BJ)": 5.4, "r²SCAN-D4": 6.1, "LC-ωPBE-D3(BJ)": 5.3, "ωB97M-V in C-PCM": 3.8}}, {"celsius": 80, "barrier_by_ωB97M-V_kJ_per_mol": 51.8, "log10_of_the_rate_per_second_with_1_mol_per_L_of_etchant_with_its_parts_together": {"ωB97M-V": 5.2, "PBE0-D3(BJ)": 6.4, "r²SCAN-D4": 7.1, "LC-ωPBE-D3(BJ)": 5.9, "ωB97M-V in C-PCM": 3.2}}, {"celsius": 160, "barrier_by_ωB97M-V_kJ_per_mol": 72.0, "log10_of_the_rate_per_second_with_1_mol_per_L_of_etchant_with_its_parts_together": {"ωB97M-V": 4.3, "PBE0-D3(BJ)": 5.6, "r²SCAN-D4": 6.6, "LC-ωPBE-D3(BJ)": 4.8, "ωB97M-V in C-PCM": 2.7}}], "another_path": {"mechanism": "associative: the centre takes a new group, and the bond breaks afterwards", "points": ["the reactants' complex", {"point": "saddle 3", "what": "Between the two ends of its descents, Si6–F10 forms, H20 moves from F10 to O17 and H28 moves from O16 to O7.", "unstable_mode_per_cm": "179i", "that_mode_mostly_changes": ["Si6–F10"], "free_energy_at_25_C_kJ_per_mol": {"ωB97M-V": 42.4, "PBE0-D3(BJ)": 32.0, "r²SCAN-D4": 26.2, "LC-ωPBE-D3(BJ)": 38.5, "ωB97M-V in C-PCM": 61.3}, "energy_without_thermal_terms_by_ωB97M-V_kJ_per_mol": -35.3, "centre": "Si6", "centre's_charge": 1.94, "centre's_neighbours": [{"atoms": "Si6–O5", "group": "O(P), which leaves", "length_ang": 1.651, "bond_order": 0.66, "charge": -0.97, "hydrogen_bonds_accepted": 0}, {"atoms": "Si6–O7", "group": "OH", "length_ang": 1.676, "bond_order": 0.65, "charge": -0.86, "hydrogen_bonds_accepted": 1, "angle_from_the_leaving_atom": 99}, {"atoms": "Si6–O8", "group": "OH", "length_ang": 1.647, "bond_order": 0.72, "charge": -0.86, "hydrogen_bonds_accepted": 1, "angle_from_the_leaving_atom": 114}, {"atoms": "Si6–O9", "group": "OH", "length_ang": 1.628, "bond_order": 0.79, "charge": -0.9, "hydrogen_bonds_accepted": 0, "angle_from_the_leaving_atom": 115}, {"atoms": "Si6–F10", "group": "F", "length_ang": 2.313, "bond_order": 0.18, "charge": -0.65, "hydrogen_bonds_accepted": 1, "angle_from_the_leaving_atom": 84}], "other_changing_bonds": [{"atoms": "O7–H28", "length_ang": 1.515, "bond_order": 0.18}, {"atoms": "F10–H20", "length_ang": 1.298, "bond_order": 0.28}, {"atoms": "O16–H28", "length_ang": 1.031, "bond_order": 0.64}, {"atoms": "O17–H20", "length_ang": 1.087, "bond_order": 0.55}]}, {"point": "intermediate 2", "what": "an adduct", "molecules": "SiH₆PO₇F + H₃PO₄ + 3 H₂O", "free_energy_at_25_C_kJ_per_mol": {"ωB97M-V": 0.0, "PBE0-D3(BJ)": -3.5, "r²SCAN-D4": -8.8, "LC-ωPBE-D3(BJ)": 0.4, "ωB97M-V in C-PCM": 16.1}, "energy_without_thermal_terms_by_ωB97M-V_kJ_per_mol": -87.0, "centre": "Si6", "centre's_charge": 1.94, "centre's_neighbours": [{"atoms": "Si6–O5", "group": "O(P), which leaves", "length_ang": 1.679, "bond_order": 0.61, "charge": -0.97, "hydrogen_bonds_accepted": 0}, {"atoms": "Si6–O7", "group": "OH₂", "length_ang": 1.858, "bond_order": 0.42, "charge": -0.71, "hydrogen_bonds_accepted": 0, "angle_from_the_leaving_atom": 87}, {"atoms": "Si6–O8", "group": "OH", "length_ang": 1.67, "bond_order": 0.69, "charge": -0.86, "hydrogen_bonds_accepted": 1, "angle_from_the_leaving_atom": 115}, {"atoms": "Si6–O9", "group": "OH", "length_ang": 1.648, "bond_order": 0.76, "charge": -0.9, "hydrogen_bonds_accepted": 0, "angle_from_the_leaving_atom": 120}, {"atoms": "Si6–F10", "group": "F", "length_ang": 1.704, "bond_order": 0.51, "charge": -0.61, "hydrogen_bonds_accepted": 1, "angle_from_the_leaving_atom": 93}]}, {"point": "saddle 4", "what": "Between the two ends of its descents, H29 moves from O7 to O16.", "unstable_mode_per_cm": "475i", "that_mode_mostly_changes": ["O16–H29", "O7–H29"], "free_energy_at_25_C_kJ_per_mol": {"ωB97M-V": 19.3, "PBE0-D3(BJ)": 8.6, "r²SCAN-D4": 0.2, "LC-ωPBE-D3(BJ)": 14.4, "ωB97M-V in C-PCM": 35.7}, "energy_without_thermal_terms_by_ωB97M-V_kJ_per_mol": -60.1, "centre": "Si6", "centre's_charge": 1.93, "centre's_neighbours": [{"atoms": "Si6–O5", "group": "O(P), which leaves", "length_ang": 1.67, "bond_order": 0.63, "charge": -0.98, "hydrogen_bonds_accepted": 0}, {"atoms": "Si6–O7", "group": "OH₂", "length_ang": 1.801, "bond_order": 0.48, "charge": -0.77, "hydrogen_bonds_accepted": 0, "angle_from_the_leaving_atom": 88}, {"atoms": "Si6–O8", "group": "OH", "length_ang": 1.678, "bond_order": 0.67, "charge": -0.85, "hydrogen_bonds_accepted": 1, "angle_from_the_leaving_atom": 120}, {"atoms": "Si6–O9", "group": "OH", "length_ang": 1.651, "bond_order": 0.75, "charge": -0.91, "hydrogen_bonds_accepted": 0, "angle_from_the_leaving_atom": 118}, {"atoms": "Si6–F10", "group": "F", "length_ang": 1.747, "bond_order": 0.47, "charge": -0.61, "hydrogen_bonds_accepted": 1, "angle_from_the_leaving_atom": 91}], "other_changing_bonds": [{"atoms": "O7–H29", "length_ang": 1.169, "bond_order": 0.46}, {"atoms": "O16–H29", "length_ang": 1.254, "bond_order": 0.38}]}, "intermediate 1", "saddle 2", "the products' complex"], "barrier_at_25_C_kJ_per_mol": {"ωB97M-V": 47.8, "PBE0-D3(BJ)": 47.4, "r²SCAN-D4": 45.1, "LC-ωPBE-D3(BJ)": 47.9, "ωB97M-V in C-PCM": 61.3}}, "net_reaction": {"about": "That bond's reaction with the neutral reagent, between separate molecules in the continuum with no explicit water, each at 1 mol/L but for water, which is pure. Against eight measured equilibria, ωB97M-V's net reactions are 28 kJ/mol (109%) too favourable for the four in which HF replaces a borate's OH, and 6 (47%) off on average for the rest. Against the NBS tables (Wagman et al., J. Phys. Chem. Ref. Data 11, Suppl. 2, 1982), ωB97M-V in SMD hydrates a lone HF 14 kJ/mol (43%) too weakly, and a water 4 kJ/mol (16%) too strongly, which by itself makes the side with HF too high.", "smiles": "F + O=P(O)(O)O[Si](O)(O)O >> O=P(O)(O)O + O[Si](O)(O)F", "free_energy_at_25_C_kJ_per_mol": {"ωB97M-V": -41.6, "PBE0-D3(BJ)": -39.8, "r²SCAN-D4": -44.6, "LC-ωPBE-D3(BJ)": -38.6, "CCSD(T)": -40.9, "ωB97M-V in C-PCM": -37.4}, "energy_without_thermal_terms_by_ωB97M-V_kJ_per_mol": -28.7}, "starts_in_the_search": 10476, "series": ["Si(OH)₃ bound to a glass's dopant through O, in which what changes is the group that leaves", "Si(OH)₃–OPO(OH)₂ with each etchant"], "structures_ang": {"the separate cluster": ["O -0.582 2.115 -0.240", "P 0.172 1.199 -1.285", "O 1.062 1.993 -2.139", "O -0.923 0.339 -2.044", "O 0.894 0.078 -0.455", "Si 0.481 -0.945 0.788", "O 0.092 -2.417 0.239", "O -0.746 -0.121 1.479", "O 1.769 -1.212 1.728", "H -0.997 1.615 0.496", "H -1.496 0.835 -2.657", "H -0.673 -2.530 -0.346", "H -1.244 -0.471 2.234", "H 2.190 -0.479 2.203"], "the reactants' complex": ["O -0.704 3.018 0.309", "P -1.290 1.661 0.189", "O -2.675 1.705 -0.551", "O -1.551 0.945 1.552", "O -0.373 0.671 -0.618", "Si 0.494 0.631 -2.044", "O 1.999 1.132 -1.696", "O -0.231 1.569 -3.165", "O 0.430 -0.861 -2.649", "F 0.666 -2.777 -0.923", "O -0.020 -1.038 2.107", "P 1.475 -0.969 2.010", "O 2.047 -1.920 3.134", "O 2.091 0.421 2.328", "O 2.042 -1.404 0.629", "O -3.155 -0.899 -1.002", "O 1.966 2.428 0.710", "O -1.389 -2.395 0.327", "H -3.012 0.783 -0.748", "H -0.918 0.195 1.810", "H 2.127 1.632 -0.853", "H -0.060 2.523 -3.162", "H 0.548 -1.639 -2.040", "H 1.487 -2.023 0.025", "H -0.976 -1.865 1.077", "H 3.017 -1.990 3.176", "H 2.005 1.194 1.665", "H -3.031 -1.064 -1.952", "H -4.052 -1.218 -0.806", "H 2.581 3.139 0.950", "H 1.064 2.831 0.667", "H -0.569 -2.612 -0.287", "H -2.036 -1.804 -0.171"], "saddle 1": ["O 0.209 -0.327 -1.777", "P 1.315 -1.018 -0.977", "O 1.102 -2.489 -0.772", "O 2.710 -0.773 -1.659", "O 1.447 -0.291 0.418", "Si 0.686 0.638 1.546", "O 0.156 -0.654 2.493", "O -0.803 1.255 1.160", "O 1.645 1.399 2.628", "F 1.328 2.268 0.280", "O -2.302 -0.752 -1.615", "P -3.047 -1.212 -0.326", "O -4.565 -1.323 -0.741", "O -3.008 -0.052 0.727", "O -2.621 -2.535 0.211", "O -0.341 -2.909 1.284", "O 0.351 2.149 -1.980", "O 3.597 1.600 -1.055", "H 0.280 -2.826 0.462", "H 0.745 2.325 -1.037", "H -0.352 -0.457 3.293", "H -0.810 2.077 0.646", "H 2.051 2.219 2.308", "H 3.105 0.146 -1.470", "H -1.283 -0.629 -1.608", "H -4.971 -0.509 -1.087", "H -2.129 0.421 0.889", "H -1.284 -2.788 0.896", "H -0.163 -2.074 1.837", "H -0.535 2.551 -2.019", "H 0.244 1.095 -1.994", "H 2.865 1.919 -0.478", "H 4.379 1.558 -0.483"], "intermediate 1": ["O 0.198 -2.322 1.270", "P -0.606 -2.053 0.037", "O -0.649 -3.373 -0.798", "O -2.113 -1.685 0.380", "O -0.062 -0.900 -0.824", "Si -0.605 0.542 -1.715", "O 0.941 1.161 -1.496", "O -1.794 0.787 -0.533", "O -0.952 -0.400 -3.052", "F -1.088 1.967 -2.530", "O 2.642 0.507 0.280", "P 2.677 1.336 1.600", "O 4.019 2.170 1.618", "O 1.537 2.411 1.532", "O 2.646 0.476 2.816", "O -1.607 -3.022 -3.153", "O -0.852 1.415 1.974", "O 0.329 -0.638 3.116", "H -1.068 -3.291 -1.731", "H 1.278 -0.266 3.083", "H 1.082 2.050 -1.856", "H -2.432 1.487 -0.736", "H -1.284 0.103 -3.811", "H -2.301 -0.736 0.158", "H 1.956 0.773 -0.436", "H 4.218 2.670 0.806", "H 0.599 2.069 1.697", "H -1.423 -2.048 -3.198", "H -2.573 -3.104 -3.183", "H -1.491 1.977 2.441", "H -1.260 1.184 1.103", "H -0.239 0.121 2.771", "H 0.277 -1.369 2.367"], "saddle 2": ["O -0.933 1.073 -0.688", "P 0.450 1.529 -0.117", "O 0.873 2.914 -0.673", "O 1.567 0.600 -0.702", "O 0.333 1.498 1.379", "Si -0.381 -0.058 2.752", "O 1.194 -0.584 2.641", "O -1.379 -0.566 1.533", "O -0.773 1.230 3.677", "F -0.842 -1.216 3.816", "O 1.613 -2.859 1.348", "P 0.671 -3.167 0.131", "O 0.987 -1.991 -0.888", "O -0.826 -2.985 0.587", "O 0.891 -4.518 -0.414", "O -0.161 -2.100 -3.223", "O -0.260 5.012 0.249", "O -1.196 0.453 -3.114", "H 0.399 3.739 -0.286", "H -1.225 4.980 0.141", "H 1.796 0.033 2.196", "H -1.460 -0.022 0.724", "H -0.592 2.094 3.278", "H 1.372 -0.380 -0.682", "H 1.468 -2.004 1.854", "H 0.540 -2.066 -1.796", "H -1.085 -2.080 0.936", "H -0.856 -2.778 -3.275", "H 0.458 -2.311 -3.942", "H -0.816 -0.449 -3.243", "H -0.120 5.105 1.206", "H -1.014 0.835 -1.701", "H -0.694 1.037 -3.704"], "the products' complex": ["O -1.395 -0.725 1.655", "P -2.287 -0.905 0.385", "O -1.957 -2.308 -0.190", "O -3.741 -1.032 0.999", "O -2.176 0.210 -0.605", "Si 1.037 1.127 -2.247", "O 1.024 1.857 -0.785", "O 2.389 0.250 -2.397", "O -0.315 0.269 -2.504", "F 1.136 2.237 -3.402", "O 1.927 0.547 1.308", "P 2.128 -1.003 1.145", "O 3.399 -1.374 2.001", "O 1.035 -1.734 1.990", "O 2.205 -1.424 -0.281", "O 0.075 -2.463 -1.679", "O -0.666 1.502 2.495", "O -1.304 2.669 0.125", "H -1.107 -2.384 -0.795", "H -1.820 1.878 -0.167", "H 0.170 2.274 -0.461", "H 2.500 -0.429 -1.686", "H -1.033 0.260 -1.810", "H -4.463 -1.085 0.347", "H 1.606 1.053 0.495", "H 4.252 -1.136 1.597", "H 0.094 -1.437 1.831", "H -0.046 -1.675 -2.247", "H 0.860 -2.226 -1.129", "H -0.890 2.121 1.759", "H -1.158 0.250 2.008", "H 0.299 1.381 2.431", "H -1.776 3.456 -0.186"], "saddle 3": ["O 0.822 0.284 -1.804", "P 1.574 -0.667 -0.915", "O 0.995 -2.069 -0.882", "O 3.076 -0.677 -1.420", "O 1.681 -0.115 0.561", "Si 0.745 0.332 1.845", "O 0.377 -1.187 2.450", "O -0.767 0.842 1.436", "O 1.552 0.974 3.104", "F 1.209 2.474 1.106", "O -1.790 0.158 -1.935", "P -2.520 -1.053 -1.227", "O -1.594 -2.315 -1.403", "O -3.865 -1.301 -1.777", "O -2.593 -0.709 0.310", "O 0.940 -3.345 1.250", "O 0.626 2.807 -1.178", "O -1.976 2.862 -1.119", "H 1.030 -2.900 0.299", "H 0.913 2.714 -0.134", "H 1.808 -3.703 1.510", "H -0.837 1.754 1.110", "H 1.825 1.894 2.956", "H 3.672 -1.287 -0.950", "H -0.778 0.181 -1.891", "H -0.618 -2.215 -1.183", "H -1.873 -0.133 0.702", "H 0.730 -2.534 1.852", "H -0.190 -1.251 3.233", "H -0.382 2.930 -1.184", "H 0.767 1.874 -1.531", "H -2.425 3.435 -1.759", "H -2.133 1.946 -1.431"], "intermediate 2": ["O 0.249 -0.171 -1.718", "P 0.780 -1.188 -0.633", "O -0.243 -2.252 -0.430", "O 2.135 -1.783 -1.097", "O 1.091 -0.366 0.656", "Si 0.547 0.918 1.591", "O -0.077 -0.344 2.804", "O -1.033 1.380 1.310", "O 1.471 1.469 2.840", "F 1.162 2.086 0.514", "O -2.379 0.597 -1.675", "P -3.293 -0.431 -0.895", "O -2.746 -1.876 -1.202", "O -4.711 -0.306 -1.275", "O -3.055 -0.169 0.645", "O -1.542 -2.234 1.994", "O 1.872 1.803 -2.087", "O 3.896 -0.058 -1.746", "H -1.057 -2.434 1.160", "H 1.694 2.224 -1.222", "H -0.700 -1.122 2.499", "H -1.125 2.139 0.712", "H 2.001 2.254 2.638", "H 2.886 -1.108 -1.325", "H -1.412 0.373 -1.704", "H -1.793 -2.049 -0.935", "H -2.272 0.411 0.900", "H -2.335 -1.759 1.680", "H -0.399 -0.008 3.656", "H 1.717 2.477 -2.768", "H 0.865 0.604 -1.961", "H 3.327 0.729 -1.914", "H 4.479 0.195 -1.013"], "saddle 4": ["O 0.837 -0.489 -1.734", "P 1.885 -1.141 -0.845", "O 1.735 -2.606 -0.585", "O 3.271 -0.809 -1.568", "O 1.960 -0.381 0.531", "Si 1.234 0.746 1.526", "O 0.605 -0.620 2.518", "O -0.343 1.229 1.221", "O 2.082 1.299 2.831", "F 1.818 2.054 0.526", "O -1.711 -0.436 -1.437", "P -2.489 -1.139 -0.268", "O -3.997 -1.175 -0.739", "O -2.470 -0.171 0.962", "O -2.044 -2.522 0.027", "O 0.136 -2.787 1.544", "O 0.915 2.033 -1.974", "O -1.567 2.394 -1.633", "H 0.798 -2.855 0.797", "H 1.340 2.246 -1.103", "H 0.002 -0.410 3.247", "H -0.451 2.014 0.661", "H 2.570 2.121 2.678", "H 4.048 -1.224 -1.156", "H -0.693 -0.542 -1.493", "H -4.413 -0.310 -0.907", "H -1.614 0.367 1.097", "H -0.735 -2.730 1.063", "H 0.350 -1.664 2.059", "H -0.091 2.278 -1.874", "H 0.921 0.995 -1.991", "H -2.050 2.782 -2.380", "H -1.837 1.452 -1.600"]}, "run_times": ["search by a learned potential (OrbMol-v2) plus a model of solvation (33 atoms): 995 s on 32 vCPUs (AMD EPYC).", "convergence of saddles, with the descents to their ends, by B3LYP-D4 in C-PCM water, in PySCF, 4 runs (33 atoms): 1,178 to 1,668 s each on 16 vCPUs (AMD EPYC).", "relaxation of the lowest candidates by B3LYP-D4 in C-PCM water, in PySCF, 5 runs (33 atoms): 218 to 909 s each on 16 vCPUs (AMD EPYC).", "vibrations by B3LYP-D4 in C-PCM water, in PySCF, 8 runs (33 atoms): 1,116 to 2,667 s each on 32 vCPUs (AMD EPYC, Intel Xeon).", "def2-TZVPD single points in PySCF, in four functionals in SMD water, and in ωB97M-V also in C-PCM and a vacuum, 9 runs (33 atoms): 1,346 to 1,881 s each on 8 vCPUs (AMD EPYC, Intel Xeon).", "search by a learned potential (OrbMol-v2) plus a model of solvation, 2 runs (14 to 19 atoms): 189 to 689 s each on 16 vCPUs (AMD EPYC, Intel Xeon).", "relaxation of the lowest candidates by B3LYP-D4 in C-PCM water, in PySCF, 2 runs (14 to 19 atoms): 173 to 320 s each on 8 vCPUs (AMD EPYC, Intel Xeon).", "vibrations by B3LYP-D4 in C-PCM water, in PySCF, 2 runs (14 to 19 atoms): 196 to 299 s each on 16 vCPUs (AMD EPYC).", "search by a learned potential (OrbMol-v2) plus a model of solvation, 3 runs (2 to 8 atoms): 11 to 161 s each on 4 vCPUs (AMD EPYC).", "relaxation of the lowest candidates by B3LYP-D4 in C-PCM water, in PySCF, 3 runs (2 to 8 atoms): 12 to 66 s each on 4 vCPUs (AMD EPYC).", "vibrations by B3LYP-D4 in C-PCM water, in PySCF, 3 runs (2 to 8 atoms): 7 to 79 s each on 4 vCPUs (AMD EPYC).", "def2-TZVPD single points in PySCF, in four functionals in SMD water, and in ωB97M-V also in C-PCM and a vacuum, 5 runs (2 to 19 atoms): 11 to 360 s each on 4 vCPUs (AMD EPYC)."]}